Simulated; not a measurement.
{"formula": "NiRhPt2", "space_group": "Cmmm", "property": "plasma frequency and Fermi velocity", "method": {"name": "r²SCAN", "program": "The DFT code and BoltzTraP2 26.3.1", "known_error": "In our tests on 28 metals, its plasma frequencies missed the measured ones by 13% in the median and were mostly too high, most of all in the magnets Fe and FeSn, at 1.7 and 2.6 times the measured."}, "notes": ["BoltzTraP2 interpolated the bands from 1458 irreducible k-points. The sums over the Fermi surface are at 300 K, without spin–orbit coupling. The plasma frequency is Drude's, unscreened. All electrons are taken to have one mean free path λ, which isn't calculated. Correlations that make electrons heavier are left out.", "These are the figures of the magnetic order that is given, and can change much with that order.", "The remaining notes are on the crystal's structure and ground state.", "r²SCAN can give a metal moments that are too large, or that the real one lacks, and can choose the wrong order."], "values": {"plasma_frequency_eV": 7.28, "rms_fermi_velocity_1e5_m_per_s": 5.61, "resistivity_times_mean_free_path_1e-16_ohm_m2": 5.67, "lowest_plasma_frequency_eV": 6.67, "highest_plasma_frequency_eV": 7.93, "resistivity_times_mean_free_path_along_best_axis_1e-16_ohm_m2": 4.92, "resistivity_times_mean_free_path_along_worst_axis_1e-16_ohm_m2": 6.96, "spin_polarisation_of_current_percent": 7}, "structure": {"cell": {"a": 5.393, "b": 7.64, "c": 2.71}, "sites": [["Ni", "2a", 0, 0, 0], ["Rh", "2b", 0.5, 0, 0], ["Pt", "4f", 0.25, 0.25, 0.5]], "relaxed_in": "r²SCAN", "starting_structure": "a calculated one from the Alexandria database"}, "ground_state": {"method": "r²SCAN", "program": "dft", "energy_above_hull_meV_per_atom": 1, "magnetic_order": "ferromagnetic"}, "notes_on_the_results": {"notes": ["The plasma frequency is 7.93 eV along c, 7.17 along a and 6.67 along b, with a root mean square of 7.28.", "The resistivity times λ is 4.92 × 10⁻¹⁶ Ω m² along c, 5.49 along a and 6.96 along b, with a harmonic mean of 5.67.", "The mean plasma frequency is 5.32 eV for the majority spin and 4.97 eV for the minority spin, which add in squares. In these sums the two spins have 0.36 and 0.53 states per eV and atom, with root-mean-square velocities of 6.44 and 4.97 × 10⁵ m/s. With one relaxation time, the current's spin polarisation is 7%, in favour of the majority spin."]}, "run_times": {"this_property": ["r²SCAN single point with band energies, 6 runs (4 atoms, 3,672 k-points, spin-polarised): from 12 s (bands at 230 k-points) to 32 s (bands at 320 k-points) on 16 vCPUs, summing to 2.3 min.", "BoltzTraP2, band interpolation and Boltzmann transport, 3 runs (4 atoms): from 31 s (19 bands, 230 irreducible k-points) to 45 s (20 bands, 1,458 irreducible k-points) on 4 vCPUs (AMD EPYC), summing to 1.9 min.", "Together these used 45 vCPU-minutes."]}}